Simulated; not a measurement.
{"formula": "YRuIrSi2", "space_group": "I-4m2", "property": "band gap", "method": {"name": "HSE06, without phonons or spin–orbit coupling", "program": "dft", "known_error": "In our tests HSE06 closed several narrow gaps, of up to 0.3 eV, and an optical one of 0.75 eV. A zero can also be false where the real crystal has a lower symmetry."}, "values": {"band_gap_eV": 0.0, "band_gap_with_spin_orbit_eV": null}, "structure": {"cell": {"a": 4.116, "c": 9.71}, "sites": [["Y", "2a", 0, 0, 0], ["Ru", "2c", 0, 0.5, 0.25], ["Ir", "2d", 0, 0.5, 0.75], ["Si", "4e", 0, 0, 0.3724]], "relaxed_in": "r²SCAN", "starting_structure": "a calculated one from the Open Quantum Materials Database"}, "ground_state": {"method": "r²SCAN", "program": "dft", "energy_above_hull_meV_per_atom": 0, "band_gap_eV": 0.0, "band_gap_with_spin_orbit_eV": 0.0, "magnetic_order": "none"}, "notes_on_the_results": {"notes": ["HSE06 with spin–orbit coupling wasn't run, since so plain a metal would have no gap with it either."]}, "run_times": {"this_property": ["HSE06 single point with band energies (5 atoms, 243 k-points, bands at 9 k-points): 18 s on 16 vCPUs (AMD EPYC)."]}}